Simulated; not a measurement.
{"formula": "Sr2MgPt3Sn4", "space_group": "P-4m2", "property": "Mössbauer parameters", "of": {"nucleus": "119Sn"}, "method": {"name": "r²SCAN", "program": "dft", "known_error": "In our tests its isomer shifts missed 27 measured ones by 0.12 mm/s on average, and its splittings were typically a quarter off, and too large for tin(II)."}, "notes": ["The parameters are for atoms at rest. Velocities are for the γ ray of 23.87 keV. The splitting has the sign of eQVzz, for the excited level's tabulated quadrupole moment Q of −132 mb (Stone, IAEA, INDC(NDS)-0833, 2021). A site's number counts its element's sites in the structure's order.", "The isomer shift is against CaSnO₃ or SnO₂, from the density at the nucleus by a straight line that is fitted to the measured shifts of 27 sites. How well it ranks similar crystals hasn't been tested.", "Spin–orbit coupling is left out, which can move the gradients at and beside Pt and Sn. In our tests it moved some heavy elements' by next to nothing, and Bi's in Bi₂Se₃ by over half."], "structure": {"cell": {"a": 4.586, "c": 11.31}, "sites": [["Sr", "2g", 0, 0.5, 0.2525], ["Mg", "1a", 0, 0, 0], ["Pt", "1b", 0.5, 0.5, 0], ["Pt", "2g", 0, 0.5, 0.6241], ["Sn", "1c", 0.5, 0.5, 0.5], ["Sn", "1d", 0, 0, 0.5], ["Sn", "2g", 0, 0.5, 0.8597]], "relaxed_in": "r²SCAN", "starting_structure": "a calculated one from the Alexandria database"}, "values": {"sites": {"Sn1": {"isomer_shift_mm_per_s": 1.7, "quadrupole_splitting_mm_per_s": 0.6, "Vzz_1e21_V_per_m2": -7.18, "asymmetry": 0, "Vzz_axis": "along c"}, "Sn2": {"isomer_shift_mm_per_s": 1.67, "quadrupole_splitting_mm_per_s": 0.69, "Vzz_1e21_V_per_m2": -8.29, "asymmetry": 0, "Vzz_axis": "along c"}, "Sn3": {"isomer_shift_mm_per_s": 1.81, "quadrupole_splitting_mm_per_s": 0.53, "Vzz_1e21_V_per_m2": -6.2, "asymmetry": 0.42, "Vzz_axis": "at right angles to c"}}, "mean_isomer_shift_mm_per_s": 1.74}, "ground_state": {"method": "r²SCAN", "program": "dft", "energy_above_hull_meV_per_atom": 56, "magnetic_order": "none"}, "notes_on_the_results": {"notes": ["By Löwdin's projections, Sn1's valence shell holds 1.36 s and 2.70 p electrons, of which the p orbital along the axis of Vzz holds 1.00 electrons, and the two across it 0.85 each on average; Sn2's valence shell holds 1.35 s and 2.70 p electrons, of which the p orbital along the axis of Vzz holds 1.01 electrons, and the two across it 0.85 each on average; Sn3's valence shell holds 1.45 s and 3.22 p electrons, of which the p orbital along the axis of Vzz holds 1.18 electrons, and the two across it 1.02 each on average. These counts move charge from anions to cations, so they compare only between sites with like neighbours, and to about 0.03 electron. In our tests an imbalance of under 0.2 electron followed the gradient poorly. In a few test crystals an s electron was worth about +3.6 mm/s of shift, and a p electron −0.4."]}, "run_times": {"this_property": ["r²SCAN single point with electric field gradients, 2 runs (10 atoms): 17 s (784 k-points) and 23 s (1,620 k-points) on 16 vCPUs (AMD EPYC).", "r²SCAN single point (10 atoms, 384 k-points): 49 s on 4 vCPUs (AMD EPYC).", "Together these used 14 vCPU-minutes."]}}